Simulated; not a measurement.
{"formula": "CrTiTe4", "space_group": "C2/m", "property": "one free layer's structure and bands, and the energy to peel it off the crystal", "method": {"name": "r²SCAN+rVV10", "program": "dft", "known_error": "Layers with moments or a Hubbard U are all but untested against measurement, and in our tests of r²SCAN+rVV10 on others its exfoliation energies lay within the wide scatter of measurements for three crystals and 35% under the one measurement for a fourth, and of gapless layers only graphene has been compared, whose work function it put 0.3 eV too low."}, "notes": ["Energies are for each Å² that the layer has in the crystal.", "The layer's values leave out spin–orbit coupling.", "The free layer keeps the order of spins that it has within the crystal, and no other was tried.", "r²SCAN can give a metal moments that the real one lacks, so the layer's may be false, and so may the bands that it has with them.", "The shortest contact between the crystal's layers is Te–Te.", "The layer was relaxed with about 14 Å of vacuum between its images, keeping its symmetry, and wasn't tested for distortions or unstable vibrations. Its cell is converged to about 0.3% by its stress, with any steps made between relaxations in fixed cells.", "The space group and the ground state are the bulk crystal's, as are the sizes of the errors in the later notes, though their warnings about the method hold for the layer too.", "The remaining notes are on the crystal's structure and ground state.", "r²SCAN+rVV10 can give a metal moments that are too large, or that the real one lacks, and can choose the wrong order."], "caution": "The crystal's structure or ground state is in some doubt; see the notes after the results.", "values": {"exfoliation_energy_meV_per_Å2": 21.8, "exfoliation_energy_meV_per_atom": 90, "layer_band_gap_eV": 0.0, "layer_states_at_fermi_level_per_eV_per_atom": 0.3, "layer_work_function_eV": 5.28, "layer_magnetic_order": "ferromagnetic", "layer_net_moment_μB_per_formula_unit": 2.67, "layer_thickness_between_outermost_nuclei_Å": 3.45, "layer_strain_when_freed_percent": {"least": -2.3, "greatest": -1.4}, "layer_spacing_in_the_crystal_Å": 6.5, "shortest_contact_between_layers_Å": 3.82}, "structure": {"free_layer": {"layer_group_in_its_standard_setting": "p2/m11", "cell": {"a": 3.755, "b": 6.35, "gamma": 90.0}, "columns": ["element", "x", "y", "height_Å", "moment_within_its_sphere_μB"], "atoms": [["Cr", 0.0, 0.0, 0.0, 2.94], ["Ti", 0.5, 0.5, 0.0, 0.03], ["Te", 0.0, 0.6687, -1.725, -0.07], ["Te", 0.5, 0.1593, -1.69, -0.1], ["Te", 0.5, 0.8407, 1.69, -0.1], ["Te", 0.0, 0.3313, 1.725, -0.07]], "relaxed_in": "r²SCAN+rVV10"}, "bulk_crystal": {"cell": {"a": 14.469, "b": 3.809, "c": 6.501, "beta": 116.09}, "sites": [["Cr", "2a", 0, 0, 0], ["Ti", "2d", 0, 0.5, 0.5], ["Te", "4i", 0.1283, 0, 0.457], ["Te", "4i", 0.3741, 0, 0.0374]], "relaxed_in": "r²SCAN+rVV10", "starting_structure": "a calculated one from the Alexandria database"}}, "ground_state": {"method": "r²SCAN+rVV10", "program": "dft", "energy_above_hull_meV_per_atom": 14, "magnetic_order": "ferromagnetic", "kind_of_order_is_decided_in_this_method": false}, "notes_on_the_results": {"notes": ["The remaining notes are on the crystal's structure and ground state.", "The magnetic order is undecided, since the lowest states are too close to rank with confidence."]}, "run_times": {"this_property": ["r²SCAN+rVV10 single point, 11 runs (6 atoms, spin-polarised): from 13 s (135 k-points, cell with vacuum) to 94 s (1,350 k-points) on 16 vCPUs (AMD EPYC), summing to 11 min.", "r²SCAN+rVV10 relaxation in a fixed cell, 5 runs (6 atoms, 135 k-points, spin-polarised, cell with vacuum): from 19 s (5 steps) to 25 s (4 steps) on 16 vCPUs (AMD EPYC), summing to 1.8 min.", "r²SCAN+rVV10 single point with band energies (6 atoms, 135 k-points, bands at 176 k-points, spin-polarised, cell with vacuum): 30 s on 16 vCPUs (AMD EPYC).", "Together these used 3.4 vCPU-hours."]}}